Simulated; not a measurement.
{"material": "amorphous Ni₇₄B₂₀Si₆", "nominal_atomic_percent": {"B": 20.0, "Ni": 74.0, "Si": 6.0}, "how_its_cells_were_made": "The learned potential PET-MAD-S 1.6 cooled 6 melts of about 100 atoms (starting temperature 2200 to 2500 K) at 61 to 69 K/ps, with its pressure corrected to DFT's, to 45% of their starting temperature, and then to 300 K in a few ps. VASP, in r²SCAN at one k-point, with collinear spin from a ferromagnetic start, then relaxed each glass's atoms and volume at 0 K. So fast a quench leaves more disorder than a real glass has, and the composition may really crystallise or unmix.", "cell": "Number 3 of 6. One cell's values scatter about the glass's.", "atoms_in_the_cell": {"B": 20, "Ni": 74, "Si": 6}, "structure": {"method": "A learned potential's quench, relaxed in r²SCAN by VASP.", "cubic_cell_side_angstrom": 9.894, "positions_angstrom": {"B": [[1.1, 0.61, 0.44], [4.52, 8.3, 1.52], [8.01, 1.87, 2.8], [6.07, 5.7, 3.9], [6.0, 2.72, 4.79], [4.96, 1.83, 9.4], [7.28, 6.09, 6.74], [7.59, 0.16, 8.18], [0.91, 4.56, 8.46], [7.71, 8.57, 1.83], [0.02, 4.51, 5.12], [8.87, 9.89, 5.56], [9.3, 7.62, 9.63], [4.87, 0.25, 6.56], [0.28, 7.31, 6.65], [2.33, 9.42, 4.38], [3.61, 6.34, 6.57], [2.5, 7.62, 9.33], [7.19, 5.58, 2.46], [0.18, 3.73, 1.62]], "Ni": [[5.98, 6.99, 5.4], [1.21, 9.48, 2.84], [7.0, 9.78, 6.23], [4.44, 1.59, 5.2], [0.5, 3.32, 6.81], [9.16, 0.85, 9.38], [1.83, 3.95, 4.57], [3.73, 9.53, 3.02], [0.65, 6.54, 8.55], [1.9, 5.25, 6.69], [1.31, 1.18, 7.94], [7.87, 6.38, 8.88], [0.81, 2.69, 0.03], [2.39, 1.49, 3.96], [3.5, 6.62, 1.06], [1.05, 7.15, 0.98], [5.38, 5.91, 7.49], [2.22, 7.33, 3.07], [8.61, 9.65, 3.5], [2.76, 0.08, 6.19], [4.32, 3.4, 3.64], [8.58, 6.68, 1.46], [5.19, 5.07, 2.19], [6.95, 3.68, 3.25], [0.96, 8.92, 9.12], [4.54, 8.21, 6.98], [8.4, 7.66, 5.61], [7.31, 7.39, 3.44], [3.97, 5.55, 4.73], [7.45, 0.69, 1.38], [5.65, 0.1, 8.37], [3.24, 7.79, 5.08], [2.13, 7.76, 7.18], [9.49, 9.06, 1.2], [7.74, 1.61, 4.72], [8.36, 2.9, 1.09], [8.31, 5.48, 4.3], [4.01, 3.92, 6.45], [8.27, 3.56, 5.79], [9.22, 5.55, 6.79], [6.03, 9.12, 2.57], [7.05, 4.74, 0.65], [1.74, 4.91, 0.48], [9.19, 8.97, 7.49], [2.66, 9.06, 0.92], [0.57, 5.35, 2.7], [3.2, 9.49, 8.53], [0.31, 1.42, 5.1], [4.71, 7.23, 3.23], [6.23, 7.1, 1.19], [6.14, 4.56, 5.53], [3.2, 5.91, 8.57], [2.9, 1.55, 0.06], [5.82, 2.65, 1.13], [4.93, 0.27, 0.77], [2.53, 3.47, 8.38], [0.09, 1.45, 2.05], [6.2, 2.25, 6.71], [7.02, 1.97, 9.06], [9.38, 4.85, 0.03], [8.66, 1.46, 7.04], [3.77, 3.81, 0.75], [6.8, 7.92, 7.56], [7.57, 8.67, 9.66], [0.64, 8.81, 5.27], [5.11, 3.63, 8.62], [5.85, 1.43, 3.22], [0.85, 6.38, 4.93], [3.97, 1.68, 7.66], [7.22, 4.31, 7.82], [9.43, 3.28, 3.53], [1.95, 3.14, 2.25], [5.22, 9.2, 4.83], [4.76, 7.89, 9.35]], "Si": [[9.73, 7.59, 3.25], [8.94, 3.11, 8.56], [2.39, 2.35, 6.14], [2.89, 5.14, 2.73], [3.8, 1.76, 2.13], [5.17, 5.58, 9.72]]}}, "density": {"method": "The volume that VASP's r²SCAN gave after the learned potential's quench.", "known_error": "Against 31 measured amorphous metals it was 3% high on average, and its root-mean-square error in a change was 9%.", "g_per_cm3": 8.11}}